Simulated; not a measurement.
{"series": "TaH2(Cp)* (Cp is cyclopentadienyl, C5H5), on the clean faces of conductors", "what_changes": "the face", "about": "These values are gathered from the members' own records, and the series may have further members that aren't given here. A pair of members is compared in the methods that have both. The methods disagree on it if two put it in opposite orders, each by more than any stated margin, and it's otherwise too close to tell if one is within that margin. Signs are counted likewise. A percentage is null where the mean size is within the margin. Agreement between methods doesn't show that they're right.", "quantities": [{"quantity": "the energy of Ta(solid) + 5 CH4(g) → TaH2(Cp)* + 6.5 H2(g), in eV", "methods_and_checks": ["Plane-wave PAW DFT. rev-vdW-DF2 made the structures and vibrations, from starts that learned potentials proposed, and r²SCAN+rVV10, optB88-vdW and RPBE are single points on those structures. optB88-vdW is close kin to rev-vdW-DF2, so their agreement shows little, and RPBE has no dispersion, so it binds large fragments too weakly. A star marks what is adsorbed. Each fragment is alone in its cell on a clean face, where a film that grows is crowded and rough. Energies are electronic, with no zero-point energy unless they say so. Against 9 binding energies of H, O and small molecules on Ru, Rh and Ir, derived from measurements, the mean absolute error was 0.33 eV (29% of the mean size) in rev-vdW-DF2, 0.49 (43%) in r²SCAN+rVV10, 0.33 (29%) in optB88-vdW and 0.29 (25%) in RPBE. In rev-vdW-DF2, all of them were too strong. RPBE's error is mostly that of NH₃ and two alkanes, which it binds too weakly or not at all. In rev-vdW-DF2, 7 differences between them of over 0.2 eV (0.61 on average) were 25% off, and 100% had the right sign. So rev-vdW-DF2 missed our pass mark (0.2 eV and 25%, with differences under 50% off and 85% right in sign). Trends between faces are barely tested. No measured case had a halogen, a precursor or a large ligand, or was on Mo or a compound. In all 26 whole reactions that were checked against tabulated enthalpies (of metal halides, carbonyls and RuO₄), all four methods put the way from the gaseous precursor to the film too far uphill, by a mean 1.6 to 1.9 eV a molecule (47% to 57% of the mean size). Their spread doesn't show this error, and how it's shared among the steps is unknown."], "members": [{"member": "TaSi₂(10-12)", "note": "It moves an atom of the slab by 1.53 Å, so it doesn't simply lie on the face as that was cut.", "rev-vdW-DF2": 2.96, "r²SCAN+rVV10": 3.32, "optB88-vdW": 3.0, "RPBE": 4.54}, {"member": "ε-TaN(10-11)", "rev-vdW-DF2": 2.11, "r²SCAN+rVV10": 2.49, "optB88-vdW": 2.04, "RPBE": 3.71}], "agreement": {"margin": 0.05, "all methods but RPBE": {"on_each_member's_sign": {"agree": 2, "disagree": 0}, "on_each_pair's_order": {"agree": 1, "disagree": 0}}, "all methods": {"on_each_member's_sign": {"agree": 2, "disagree": 0}, "on_each_pair's_order": {"agree": 1, "disagree": 0}}, "r²SCAN+rVV10 against rev-vdW-DF2": {"on_each_member's_sign": {"agree": 2, "disagree": 0}, "on_each_pair's_order": {"agree": 1, "disagree": 0}, "mean_difference": 0.37, "mean_absolute_difference_as_percent_of_the_mean_size": 14.6, "mean_absolute_difference_in_changes_between_members_as_percent_of_their_mean_size": 2.4}, "optB88-vdW against rev-vdW-DF2": {"on_each_member's_sign": {"agree": 2, "disagree": 0}, "on_each_pair's_order": {"agree": 1, "disagree": 0}, "mean_difference": -0.015, "mean_absolute_difference_as_percent_of_the_mean_size": 2.2, "mean_absolute_difference_in_changes_between_members_as_percent_of_their_mean_size": 12.9}, "RPBE against rev-vdW-DF2": {"on_each_member's_sign": {"agree": 2, "disagree": 0}, "on_each_pair's_order": {"agree": 1, "disagree": 0}, "mean_difference": 1.59, "mean_absolute_difference_as_percent_of_the_mean_size": 62.7, "mean_absolute_difference_in_changes_between_members_as_percent_of_their_mean_size": 2.4}}}]}